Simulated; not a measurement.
{"formula": "Ba2Au3Zn4Ga", "space_group": "P-4m2", "property": "orbital make-up of the electronic states", "method": {"name": "r²SCAN, with Löwdin's projections of the states", "program": "our DFT code", "known_error": "In our tests on 61 crystals, our DFT code and VASP agreed within 0.05 eV on a centre and 1 point on a share nine times in ten, but another choice of orbitals often changes a share by 10 to 60% of itself, and typically moves a centre by 0.1 eV, or by 0.3 for an early metal's d and 0.7 for a metal's p."}, "notes": ["Our DFT code projects the states on free atoms' orbitals, made orthogonal by Löwdin's method, and our own script averages over energy, so counts and shares are approximate.", "A shell's centre is the mean energy of the middle 80% of its filled states, over all its element's atoms, and its marks are the means around their 10% and 90% points. Its count includes its share of the bonds, so a formally empty shell has one too.", "In our tests against measurement (in arXiv:1505.05245 and arXiv:2007.11150), r²SCAN put the d states of Zn and Cd 1.6 to 3.2 eV too high.", "Energies are from the Fermi level, and states are counted down to −12 eV, or −17 for Ba 5p, Zn 3d, Ga 4s and Ga 4p. A shell may have gaps between its marks, so its centre is a mean and needn't be a level. Weight in a distant band can pull a mark far out, and the centre too.", "Densities of states are of both spins, and are converged to about 5%, except beside narrow peaks and in dips. Those at the Fermi level are averaged over about 0.1 eV, so beside a steep edge they take in its tail.", "The empty d shell of Ba is projected on for the shares, and not for the counts.", "The d shell of Ba is wide enough to take in part of the neighbours' states, so its weight at the Fermi level can be too high.", "These states are calculated without spin–orbit coupling, which would split Au 5d and Ba 5p."], "caution": "Some of these results are doubtful; see the notes after them.", "values": {"filled_shells": {"Ba 5p": {"electrons_per_atom": 6.0, "centre_eV": -13.75, "lower_mark_eV": -13.9, "upper_mark_eV": -13.3}, "Au 5d": {"electrons_per_atom": 9.8, "centre_eV": -4.8, "lower_mark_eV": -6.1, "upper_mark_eV": -4.0}, "Zn 3d": {"electrons_per_atom": 10.0, "centre_eV": -7.51, "lower_mark_eV": -7.7, "upper_mark_eV": -7.0}, "Ga 4s": {"electrons_per_atom": 1.7, "centre_eV": -5.93, "lower_mark_eV": -8.4, "upper_mark_eV": -2.1}, "Ga 4p": {"electrons_per_atom": 3.1, "centre_eV": -2.42, "lower_mark_eV": -6.9, "upper_mark_eV": -0.4}}, "states_at_the_fermi_level_per_eV_per_atom": 0.47, "mean_states_per_eV_per_atom_in_ranges_from_the_fermi_level": {"−1.5 to 0 eV": 0.36, "−0.3 to 0 eV": 0.38, "0 to 0.3 eV": 0.61, "0 to 1.5 eV": 0.48}, "shares_at_the_fermi_level_percent": {"Ba 5d": 34, "Ga 4p": 15, "Au 5d": 4, "Ga 4s": 1, "Zn 3d": 1, "the rest": 47}, "states_at_the_fermi_level_per_eV_per_atom_of_its_element": {"Ba 5d": 0.78, "Au 5d": 0.056, "Zn 3d": 0.006, "Ga 4s": 0.044, "Ga 4p": 0.69}}, "structure": {"cell": {"a": 4.581, "c": 10.726}, "sites": [["Ba", "2g", 0, 0.5, 0.2479], ["Au", "1a", 0, 0, 0], ["Au", "2g", 0, 0.5, 0.6256], ["Zn", "1c", 0.5, 0.5, 0.5], ["Zn", "1d", 0, 0, 0.5], ["Zn", "2g", 0, 0.5, 0.8769], ["Ga", "1b", 0.5, 0.5, 0]], "relaxed_in": "r²SCAN", "starting_structure": "a calculated one from the Alexandria database"}, "ground_state": {"method": "r²SCAN", "program": "our DFT code", "energy_above_hull_meV_per_atom": 38, "magnetic_order": "none"}, "notes_on_the_results": {"notes": ["Within 1.5 eV of the Fermi level the density of states, per eV and atom and averaged over about 0.1 eV, is highest (0.65) at +0.20 eV. Within 1.5 eV of the Fermi level it is lowest (0.27) at the lower end of that range.", "The rest of the states lies in shells that aren't named, such as most elements' outer s, or in no orbital, as between the atoms. At the Fermi level it is so large that the named shells are a poor description. Most metals' empty p shells aren't projected on, so their neighbours' counts and shares take in part of that weight."]}, "run_times": {"this_property": ["Our DFT code, r²SCAN single point with density of states, 2 runs (10 atoms, 256 k-points, 1,176-point k-mesh for the density of states): 37 to 39 s each on 16 vCPUs (AMD EPYC).", "Of these, the runs added for the analysis of the shells (methods run: r²SCAN) used 9.9 vCPU-minutes.", "Of these, the runs added for the analysis of the Fermi level (methods run: r²SCAN) used 10 vCPU-minutes.", "A calculation may also rest on runs that weren't added for it."]}}